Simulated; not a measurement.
{"formula": "Cs2LiEuI6", "space_group": "Fm-3m", "property": "electric field gradients and quadrupole couplings", "method": {"name": "r²SCAN+rVV10", "program": "dft", "known_error": "In our tests on 74 crystals, none a known magnet or with a U, 83 quadrupole couplings lay typically 10% from the measured ones, but small ones can be far off, and in four salts with nearly degenerate d orbitals Fe's Mössbauer splittings were mostly 1.6 to 3 times too large."}, "notes": ["The gradients are for atoms at rest. Vzz is the tensor's principal value of largest size. A coupling is the size of eQVzz/h, for the isotope's tabulated quadrupole moment Q (Stone, IAEA, INDC(NDS)-0833, 2021).", "Spin–orbit coupling is left out, which can move the gradients at and beside Eu and I. In our tests it moved some heavy elements' by next to nothing, and Bi's in Bi₂Se₃ by over half.", "The gradients are those of the magnetic state, whose order, uneven filling of the orbitals or slight distortion can give a site a gradient or an asymmetry that the structure's symmetry forbids. Where it makes a site's atoms differ, the largest is given. An NQR line leaves out the hyperfine field of that order, which would split it.", "The remaining notes are on the crystal's structure and ground state.", "r²SCAN can make the volume of a compound of divalent Eu 5% too small."], "caution": "Some of these results are doubtful; see the notes after them.", "structure": {"cell": {"a": 11.958}, "sites": [["Cs", "8c", 0.25, 0.25, 0.25], ["Li", "4a", 0, 0, 0], ["Eu", "4b", 0.5, 0.5, 0.5], ["I", "24e", 0.243, 0, 0]], "relaxed_in": "r²SCAN+rVV10", "starting_structure": "a guess, made by putting other elements into another crystal's structure, and relaxing or resizing it with learned potentials"}, "values": {"sites": {"Cs": {"Vzz_1e21_V_per_m2": -0.32, "asymmetry": 0.0, "isotope": "133Cs", "quadrupole_coupling_size_MHz": 0.026, "highest_NQR_line_MHz": 0.006}, "Li": {"Vzz_1e21_V_per_m2": 0.0}, "Eu": {"Vzz_1e21_V_per_m2": null}, "I": {"Vzz_1e21_V_per_m2": 12.0, "asymmetry": 0.17, "Vzz_axis": "at 17° to its shortest bond (to Li)", "isotope": "127I", "quadrupole_coupling_size_MHz": 199, "highest_NQR_line_MHz": 59.4}}}, "ground_state": {"method": "r²SCAN+rVV10", "program": "dft", "energy_above_hull_meV_per_atom": 13, "magnetic_order": "ferromagnetic"}, "notes_on_the_results": {"notes": ["In 10²¹ V/m², Vzz comes out as +0.01 (asymmetry 0.00) at Eu. That isn't given as a value, since the f shell isn't half full, and this calculation can't be relied on for which of its orbitals are filled.", "By Löwdin's projections, I's p orbital along the axis of Vzz holds 1.74 electrons, and the two across it 1.81 each on average. These counts move charge from anions to cations, so they compare only between sites with like neighbours, and to about 0.03 electron. In our tests an imbalance of under 0.2 electron followed the gradient poorly.", "At Cs, a coarser mesh of k-points may change the gradient by up to a quarter, or by 0.04 × 10²¹ V/m² where it is small.", "The remaining notes are on the crystal's structure and ground state.", "A distortion to a lower symmetry strains the crystal by up to 1.5%, which is averaged out in the structure that is given.", "r²SCAN puts europium's filled 4f states too high, which often closes a gap, and then makes its magnetic order unreliable. In that functional the crystal's electrons nearly fill whole bands, so the real one may well be a semiconductor.", "r²SCAN+rVV10 can choose the wrong magnetic order in a metal."]}, "run_times": {"this_property": ["r²SCAN+rVV10 single point with electric field gradients, 2 runs (10 atoms, spin-polarised): 94 s (8×8×8 k-mesh) and 3.5 min (1,024 k-points) on 16 vCPUs (Intel Xeon).", "r²SCAN+rVV10 single point (10 atoms, 6×6×6 k-mesh, spin-polarised): 63 s on 16 vCPUs (Intel Xeon).", "Together these used 98 vCPU-minutes."]}}